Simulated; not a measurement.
{"formula": "Cs2AgSnBr5", "space_group": "Cmc2_1", "property": "Bader charges", "method": {"name": "r²SCAN+rVV10, with Bader's analysis of the density", "program": "our DFT code", "known_error": "In our tests on over 100 crystals, our DFT code's and VASP's mean charges of an element differed by 0.01 e in the median, and by about 0.3 e at most, in perchlorates, where our DFT code's match a calculation with all the electrons."}, "notes": ["Sites are numbered by element in the order of the structure's list, and are given only where an element's atoms differ by 0.05 e or more.", "A Bader charge is not an oxidation state: in a salt it's usually smaller, and in an alloy it also counts how the atoms share the space.", "Our own script averages the atoms' charges, and gives any maximum of the density on a bond between two like atoms of a non-metal or metalloid to those atoms.", "The values leave out spin–orbit coupling.", "The remaining notes are on the crystal's structure and ground state.", "r²SCAN+rVV10 puts Cu's and Ag's filled d levels too high, so such a compound's gap is typically 1 to 2 eV too narrow, and can close."], "structure": {"cell": {"a": 4.547, "b": 20.302, "c": 14.141}, "sites": [["Cs", "4a", 0, 0.1099, 0], ["Cs", "4a", 0, 0.1283, 0.3823], ["Ag", "4a", 0, 0.4427, 0.2308], ["Sn", "4a", 0, 0.2053, 0.6781], ["Br", "4a", 0, 0.0509, 0.6315], ["Br", "4a", 0, 0.2859, 0.041], ["Br", "4a", 0, 0.3071, 0.3223], ["Br", "4a", 0, 0.342, 0.6889], ["Br", "4a", 0, 0.4996, 0.3972]], "relaxed_in": "r²SCAN+rVV10", "starting_structure": "a calculated one from the Alexandria database"}, "values": {"mean_charges_e": {"Cs": 0.84, "Ag": 0.46, "Sn": 1.19, "Br": -0.66}, "charges_of_unlike_sites_e": {"Br1": -0.59, "Br2": -0.68, "Br3": -0.67, "Br4": -0.69, "Br5": -0.7}, "mean_basin_volumes_Å3": {"Cs": 37.8, "Ag": 25.2, "Sn": 23.9, "Br": 40.0}}, "ground_state": {"method": "r²SCAN+rVV10", "program": "our DFT code", "energy_above_hull_meV_per_atom": 45, "magnetic_order": "none"}, "run_times": {"this_property": ["Our DFT code, r²SCAN+rVV10 single point with Bader charges (18 atoms, 81 k-points): 25 s on 16 vCPUs (Intel Xeon)."]}}